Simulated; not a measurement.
{"formula": "ThRhGa", "space_group": "P-62m", "property": "dilute substitutional solute", "of": {"solute": "Al"}, "method": {"name": "r²SCAN supercell, relaxed in a fixed cell and corrected for its strain", "program": "dft", "known_error": "In pure non-magnetic metals, plain r²SCAN missed 22 measured heats of solution by 0.13 eV on average and up to 0.5, 32 changes of volume by 0.6 Å³ and up to 3.8, with transition metals' the worst, and 18 bindings with a vacancy by 0.07 eV and up to 0.2, and all three heats at saturation were 0.3 to 0.7 eV too high; no compound was checked."}, "notes": ["One atom of Al took the place of one of Ga or Rh or Th in a supercell of 54 atoms that repeats every 10.9 Å, and the atoms were relaxed in the fixed cell. Each of four unlike sites was calculated.", "An element's sites are numbered in the order in which the structure lists them.", "The values leave out spin–orbit coupling."], "structure": {"cell": {"a": 7.183, "c": 4.092}, "sites": [["Th", "3f", 0.4154, 0, 0], ["Rh", "1a", 0, 0, 0], ["Rh", "2d", "1/3", "2/3", 0.5], ["Ga", "3g", 0.7664, 0, 0.5]], "relaxed_in": "r²SCAN", "starting_structure": "a calculated one from the Materials Project"}, "values": {"replaces": "Ga", "heat_of_solution_from_its_element_eV": -0.86, "chemical_potential_of_the_replaced_atom_for_that_heat_from_its_element_eV": -0.87, "heat_of_solution_at_saturation_eV": -0.02, "change_of_volume_Å3_per_solute_atom": 0.7}, "ground_state": {"method": "r²SCAN", "program": "dft", "energy_above_hull_meV_per_atom": 0, "magnetic_order": "none"}, "notes_on_the_results": {"notes": ["Its heat of solution on Ga is −0.86 eV, counted from fcc Al (space group Fm-3m), so dissolving it gives off heat. That is for the growth of the host that favours the solute most, with a chemical potential, counted from the element at 0 K, of −0.87 eV for Ga, in equilibrium with solid ThRh from the Materials Project. The heat would be −0.08 eV on Rh1, 0.27 eV on Th and 0.33 eV on Rh2, in the growth that favours each. So those differences needn't be site preferences. The Al prefers the site of Ga to that of Rh1 by 0.78 eV where the host is grown poorest in Ga or Rh, and the site of Ga to that of Th by 0.89 eV where it is poorest in Th. At saturation the heat on Ga is −0.02 eV, with chemical potentials, counted from the elements at 0 K, of −0.83 eV for Al and −0.86 eV for Ga, in equilibrium with solid ThRhAl from the Materials Project. With little or no cost even then, it may dissolve far beyond the dilute limit, or form a compound that isn't listed.", "With the Al on Ga, relaxing moves the nearest atoms: 4 Rh by 0.03 Å inwards on average; 2 Ga by 0.01 Å inwards. The Al ends 0.06 Å off the site, and as nearest neighbours has 4 Rh at 2.59 to 2.82 Å and 2 Ga at 2.85 Å. By the cell's stress and the host's bulk modulus, each atom of Al would swell the crystal by 0.7 Å³, or 3% of a mean atom's volume. This state has no moments, and no run started with one on the solute.", "On Rh1 the Al would change the volume by +5.2 Å³, and has 6 Ga at 2.69 Å and 3 Th at 3.11 Å. On Th it would change the volume by −12.4 Å³, ends 0.51 Å off the site, and has 5 Rh at 2.59 to 2.69 Å and 4 Ga at 2.97 Å. On Rh2 it would change the volume by +7.6 Å³, and has 3 Ga at 2.76 Å and 6 Th at 3.09 Å.", "No site between the atoms was calculated. Each cell was relaxed again after the Al had been pushed 0.3 Å off its place, so that no symmetry could hold it. That gained no more than 0.02 eV. A lower form may still have been missed. Zero-point motion and the entropy of vibrations are left out."]}, "run_times": {"this_property": ["Choice of a supercell: 2 s on 16 vCPUs (AMD EPYC).", "r²SCAN single point, 11 runs: from 33 s (9 atoms, 1,050 k-points) to 5.0 min (54 atoms, 175 k-points) on 16 vCPUs, summing to 32 min.", "r²SCAN relaxation in a fixed cell, 12 runs (54 atoms, 3×3×3 k-mesh): from 54 s (4 steps) to 6.0 min (6 steps) on 16 vCPUs, summing to 26 min.", "Together these used 15 vCPU-hours.", "Its runs, timed or not, include those on the perfect crystal, but not any shared ones behind its elements' energies and its competing phases."]}}